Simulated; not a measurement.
{"what": "the N 1s and Si 2p XPS lines at a defect", "defect": "a dangling bond on N, backed by two Si", "place": "2.0 Å into the amorphous SiO₂ from interface 2, Si(001) under nitrided SiO₂", "stack": "nitrided SiO₂ on Si(001)", "series": ["XPS lines: the dangling bonds of one stack, in a stack of nitrided SiO₂ on Si(001)"], "model": "The clean cell has 262 atoms and is 12.2 × 12.2 Å in the plane. It repeats 18 Å of Si and 12 Å of amorphous SiO₂, with no vacuum. In the plane the Si has r²SCAN's lattice constant (a = 5.444 Å). The film is one small, fully bonded network of about 2.3 g/cm³, which stands in for the glass. It has six N atoms near interface 1 and three near interface 2, but its band edges and permittivity are taken as the pure oxide's. The channel's atoms with one, two and three bonds to O or N number 4, 4 and 2 at interface 1, and 4, 6 and 1 at interface 2. The cell is one of 48 networks that were annealed by switching bonds under a model of springs, with five H atoms on chosen sorts of site. The learned potential PET-MAD relaxed the lowest, and r²SCAN chose among eight for a low energy, a clean gap, a small field in the channel and a usual density. The cell was aged until 47 anneals and pushes with PET-MAD proposed nothing that r²SCAN put 0.01 eV lower. r²SCAN then relaxed its atoms and its period. A real interface has many local structures, and this is only one.", "method": "XPS binding energies by ΔSCF in VASP 6.6.1, with plane waves to 420 eV and PAW potentials, in the screened hybrid HSE06, the meta-GGA r²SCAN and the GGA PBEsol, each self-consistent. A binding energy is the total energy with one core electron taken from one atom, less the ground state's, with the atoms held. The valence electrons relax about the hole. The hole is spherical and has no spin, and the other core electrons are frozen, so there are no multiplets, spin–orbit splittings, satellites or widths. The structures were relaxed beforehand in our DFT code's HSE06. The runs have the one k-point (¼, ¼, ¼). The electron leaves the cell, and the hole's periodic images are removed by this study's own solution of Komsa and Pasquarello's model, with the layers' calculated optical permittivities. That leaves a lone hole at its nearest interface, with the thick layer on each side going on for ever, and with any layer of under 8.5 Å between them as it is. No layer has free carriers. The defect has the lowest form that a search found near its site, from starts that were built by rule or proposed by learned potentials. It's named as it was built, and its bonds show what it became. Only a few of the added and near atoms have a hole. Most near ones were picked for a bond to an added atom or for the largest change of their potential in our DFT code, so they aren't typical. Each charge has the spin that a search for lower electronic states found in our DFT code, and keeps it with the hole. Of the charges that stayed at the defect, those given are up to three that HSE06 has lowest as the Fermi level crosses the gap of Si, with the one at its top, and the neutral one of a bare O vacancy. None under −4 was tried, and those over +4 only for some impurities and added protons. The defect's own images are removed by that model too, with static permittivities, and its cell is lined up with the clean stack at the far atoms. The PAW files are H, N, O and Si_GW. VASP's warning from BRMIX comes once, as a charged cell's run starts from neutral atoms' densities, and is harmless there. Where mixing didn't settle, a run went on by direct minimisation, and any error from FEXCP is that first try's.", "known_errors": "Against measurements, this study's HSE06 values (r²SCAN's at metals) were off on average by 0.32 eV (28.4%) in 55 shifts of atoms at interfaces or defects (with the right sign in 50 of the 51 of 0.3 eV or more), 0.33 eV (12.1%) in 16 shifts between layers (with the right sign in 16 of the 16 of 0.3 eV or more) and 0.42 eV (42% of a typical shift of 1 eV) in 38 lines counted from another element's or from a metal's Fermi level. Our marks are 25% with nine right signs in ten for each of the first two groups, and 0.5 eV for the third. By those, the first misses. Without GeO₂'s values, whose miss led us to change Ge's PAW file, the first group was 0.29 eV (26.6%) off, and the first misses. 49 more measured values have no calculated one. A measured peak's assignment to a bonding is itself often inferred, and some were measured on another shell, as Ga's and Ge's 3d. Of the shifts in the first two groups, Si's 36 were 0.20 eV (10.8%) off. As a test of the frozen core, HSE06's shifts between gas molecules were set against all-electron ΔSCF in PySCF: N 1s was, on average over 5 shifts, 0.07 eV (2%) off; Si 2p was, on average over 5 shifts, 0.26 eV (12%) too large. In r²SCAN, a cell of twice the area moved six shifts in three clean stacks by up to 0.04 eV (4% of a shift of 1 eV), and a 4 × 4 mesh of k-points by up to 0.01. A shift between two layers includes this model's interface dipole. Its error can only be judged from the band offsets, which have the functional's own error too. Over this study's defects the size checks average 0.02, 0.03 and 0.07 eV at charges 0, ±1 and ±2 (about 9, 3 and 6% of the initial-state changes), though far-reaching forms have none. At ±3 and ±4, where few have one, the correction for the defect's images averages 0.4 eV (25%). No higher charge has one, so those are the least sure. ", "conventions": "A shift is positive where the binding energy is higher, and counts from a layer's mean line in the clean stack: Si 2p from that of the Si. A mean line is that of the layer's regular inner atoms, with their mean initial state and the mean screening of up to three of them. A shift's initial-state part is that of the core's Kohn–Sham level in the ground state, and its final-state part is the rest, which comes from how the hole is screened. Each binding energy is calculated as a difference from the same line in a gas, and put on an absolute scale by the measured N 1s at 405.56 eV in NH₃ (as given in Huang, J. Chem. Theory Comput., 20, 7990, 2024) and Si 2p at 107.3 eV in SiH₄ (as given in Ozaki, arXiv:1607.05544, 2016). A shift uses no measured value. The valence edge of Si is its bulk's, at the layer's middle in the clean stack, in each functional's own bands, and a crystal's includes spin–orbit coupling. Its distance from this cell's last filled level is our DFT code's, with r²SCAN's for PBEsol. A measurement from the Fermi level is higher by that level's height over the edge. An IAO charge is an atom's charge in our DFT code's intrinsic atomic orbitals, in HSE06, without the hole. Atoms keep their numbers in the clean stack. A depth counts from the plane that divides two layers, which an interface's own atoms can lie on either side of. Both interfaces are Si(001) under nitrided SiO₂. Added atoms follow the last. A change is an atom's binding energy with the defect, less its own in the clean stack. Places in Å count from the defect's centre, with z across the layers. A size check is what a cell of twice the area, relaxed again, would add to a line's initial-state part, going by the potential at that atom in our DFT code's HSE06. The values don't include it.", "mean_lines_of_the_clean_stack": [{"line": "Si 2p", "layer": "Si", "inner_atoms": 90, "of_which_a_hole_counts_in_the_mean": 1, "shift_eV": "the zero", "Si 2p binding energy from the valence edge of Si, eV": {"HSE06": 99.14, "r²SCAN": 99.28, "PBEsol": 99.6}, "standard_deviation_of_their_initial_state_shifts_in_PBEsol_eV": 0.07, "slope_of_the_layer's_initial_state_shifts_along_z_in_PBEsol_eV_per_nm": 0.01, "part of the line that is screening by the other layers, in the continuum model, eV": 0.02}, {"line": "Si 2p", "layer": "amorphous SiO₂", "inner_atoms": 15, "of_which_a_hole_counts_in_the_mean": 3, "shift_eV": {"HSE06": 4.03, "r²SCAN": 4.15, "PBEsol": 3.76}, "Si 2p binding energy from the valence edge of Si, eV": {"HSE06": 103.17, "r²SCAN": 103.43, "PBEsol": 103.36}, "standard_deviation_of_their_initial_state_shifts_in_PBEsol_eV": 0.15, "slope_of_the_layer's_initial_state_shifts_along_z_in_PBEsol_eV_per_nm": -0.05, "part of the line that is screening by the other layers, in the continuum model, eV": -0.24}], "the_same_atoms_in_the_clean_stack": [{"atom": "N145", "place": "1.9 Å into the amorphous SiO₂ from interface 2", "bonds_angstrom": {"H146": 1.011, "Si167": 1.703, "Si170": 1.707}, "bond_angles_degrees": [115, 115, 130], "iao_charge": -1.08, "N 1s binding energy from the valence edge of Si, eV": {"HSE06": 397.77, "r²SCAN": 398.03, "PBEsol": 398.25}}, {"atom": "Si167", "place": "2.2 Å into the amorphous SiO₂ from interface 2", "bonds_angstrom": {"O257": 1.605, "O261": 1.627, "O224": 1.634, "N145": 1.703}, "iao_charge": 1.76, "Si 2p shift, eV": {"HSE06": 3.41, "r²SCAN": 3.53, "PBEsol": 3.16}, "parts_of_PBEsol's_shift_eV": {"initial_state": 1.23, "final_state": 1.93}}], "with_the_defect": [{"charge": "−1", "net_spin_moment_mu_B": 0, "Fermi levels at which our DFT code's HSE06 has it lowest of the charges that stayed at the defect, in eV over the valence edge of Si where that layer comes nearest, in a gap of 1.13 eV": [0.0, 1.13], "place": "1.8 Å into the amorphous SiO₂ from interface 2", "atoms_with_a_hole": [{"atom": "N145", "which": "0.0 Å from the defect's centre", "place": "1.8 Å into the amorphous SiO₂ from interface 2", "bonds_angstrom": {"Si170": 1.624, "Si167": 1.627}, "bond_angles_degrees": [130], "iao_charge": -1.23, "N 1s binding energy from the valence edge of Si, eV": {"HSE06": 394.34, "r²SCAN": 394.64, "PBEsol": 395.06}, "change_eV": {"HSE06": -3.43, "r²SCAN": -3.39, "PBEsol": -3.19}, "parts_of_PBEsol's_change_eV": {"initial_state": -2.58, "final_state": -0.61}, "size_check_eV": 0.02}, {"atom": "Si167", "which": "1.6 Å from the defect's centre", "place": "2.2 Å into the amorphous SiO₂ from interface 2", "bonds_angstrom": {"N145": 1.627, "O257": 1.64, "O261": 1.658, "O224": 1.668}, "iao_charge": 1.68, "Si 2p shift, eV": {"HSE06": 1.7, "r²SCAN": 1.84, "PBEsol": 1.57}, "parts_of_PBEsol's_shift_eV": {"initial_state": -0.24, "final_state": 1.81}, "change_eV": {"HSE06": -1.72, "r²SCAN": -1.69, "PBEsol": -1.59}, "parts_of_PBEsol's_change_eV": {"initial_state": -1.46, "final_state": -0.13}, "size_check_eV": 0.01}], "near_atoms_angstrom": {"N145": [0.0, 0.0, 0.0], "Si170": [0.19, -1.6, 0.17], "Si167": [1.09, 1.16, -0.36], "O257": [2.61, 0.57, -0.51], "O237": [1.63, -2.0, 0.94], "O259": [0.11, -2.45, -1.25], "O224": [1.28, 2.29, 0.85], "O261": [0.79, 2.06, -1.72], "O193": [-0.9, -2.44, 1.07], "O188": [-0.88, 1.66, 2.2], "Si9": [0.7, 2.03, 2.33], "O242": [-2.98, 0.45, 1.1], "Si4": [-2.27, 0.9, 2.49], "O256": [-2.05, 0.91, -2.79], "O231": [-0.32, -1.0, -3.45], "Si156": [0.47, -2.24, -2.79], "Si8": [2.63, -1.49, 2.12]}, "PBEsol's initial-state changes of the near atoms' lines, with no hole, eV": {"N145 1s": -2.58, "Si170 2p": -1.45, "Si167 2p": -1.46, "O257 1s": -1.0, "O237 1s": -0.89, "O259 1s": -0.89, "O224 1s": -0.88, "O261 1s": -0.97, "O193 1s": -0.86, "O188 1s": -0.56, "Si9 2p": -0.59, "O242 1s": -0.65, "Si4 2p": -0.5, "O256 1s": -0.57, "O231 1s": -0.58, "Si156 2p": -0.65, "Si8 2p": -0.57}}], "agreement_of_the_functionals_on_the_changes": {"margin": 0.1, "all methods": {"on_each_atom's_sign": {"agree": 2, "disagree": 0}, "on_each_pair's_order": {"agree": 1, "disagree": 0}}, "r²SCAN against HSE06": {"on_each_atom's_sign": {"agree": 2, "disagree": 0}, "on_each_pair's_order": {"agree": 1, "disagree": 0}, "mean_difference": 0.035, "mean_absolute_difference_as_percent_of_the_mean_size": 1.4, "mean_absolute_difference_in_changes_between_atoms_as_percent_of_their_mean_size": 0.6}, "PBEsol against HSE06": {"on_each_atom's_sign": {"agree": 2, "disagree": 0}, "on_each_pair's_order": {"agree": 1, "disagree": 0}, "mean_difference": 0.185, "mean_absolute_difference_as_percent_of_the_mean_size": 7.2, "mean_absolute_difference_in_changes_between_atoms_as_percent_of_their_mean_size": 6.4}}, "median minutes for one hole on 32 CPUs, with each functional starting from the last one's orbitals": {"PBEsol": 4.8, "r²SCAN": 6.7, "HSE06": 24.0}, "run_times": ["single points of the ground state in VASP, in PBEsol, then r²SCAN, then HSE06, 2 runs (261 to 262 atoms): 2,719 to 3,302 s each on 32 vCPUs (AMD EPYC).", "single points with a core hole in VASP, in PBEsol, then r²SCAN, then HSE06, 8 runs (261 to 262 atoms): 1,784 to 2,740 s each on 32 vCPUs (AMD EPYC, Intel Xeon)."]}